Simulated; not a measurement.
{"formula": "RbIrS2", "space_group": "R-3m", "property": "relaxed structure and formation energy", "method": {"name": "r²SCAN", "program": "dft", "known_error": "On compounds other than oxides and halides in our tests, it missed measured formation enthalpies by 0.06 eV per atom and volumes by 1.6% on average. Its competing phases and elements may have used any of our builds. Put on one zero, their energies agreed within 0.13 meV per atom in nine of ten, but about one magnetic run in fifty ended in another state."}, "notes": ["A learned potential took the relaxation's first steps, and DFT finished it. No distortion of lower symmetry was looked for, except any that an order of spins or orbitals brings, so the crystal may be unstable against one.", "The values with spin–orbit coupling rest on a further run, with no atom moved. All the others leave it out.", "The hull is built from a list of measured and predicted phases of these elements, in the same method. Most of those were relaxed by a learned potential and then loosely by DFT, which in a few left the potential's cell as it was.", "In our tests the cohesive energies of 22 transition metals missed by 0.4 eV per atom on average, and a compound carries its elements' errors in proportion.", "The formation energy is relative to bcc Rb, fcc Ir and orthorhombic S₈.", "Our list of phases has no other structure of this formula, so none was compared.", "The gap in r²SCAN is typically 20 to 30% too narrow, by our tests."], "values": {"formation_energy_eV_per_atom": -0.839, "energy_above_hull_meV_per_atom": 0, "cohesive_energy_eV_per_atom": 4.28, "band_gap_eV": 1.49, "gap_is_direct": false, "least_direct_gap_eV": 1.66, "density_g_per_cm3": 6.73, "volume_Å3_per_atom": 21.07, "magnetic_order": "none", "formation_energy_with_spin_orbit_eV_per_atom": -0.84, "band_gap_with_spin_orbit_eV": 1.5, "least_direct_gap_with_spin_orbit_eV": 1.65, "dimensions_of_bonding": 3, "is_polar": false, "nearest_neighbours_Å": {"Ir–S": 2.42, "Rb–S": 3.22}, "neighbours": {"Rb": "6 S at 3.22 Å", "Ir": "6 S at 2.42 Å [IrS₆ octahedron, angles 79 to 101°]", "S": "3 Ir at 2.42 Å and 3 Rb at 3.22 Å"}, "shortest_distances_of_other_pairs_Å": {"Rb–Rb": 3.73, "Ir–Ir": 3.73}, "lowest_mixture_of_other_formulas": [{"formula": "Rb2Ir3S6", "space_group": "C2/m", "share_of_atoms": 0.825, "formation_energy_eV_per_atom": -0.764, "structure_is_from": "Alexandria"}, {"formula": "Rb2S", "space_group": "Fm-3m", "share_of_atoms": 0.15, "formation_energy_eV_per_atom": -1.212, "structure_is_from": "the Materials Project"}, {"formula": "Ir", "share_of_atoms": 0.025}], "energy_above_that_mixture_meV_per_atom": -26}, "structure": {"cell": {"a": 3.729, "c": 21.002}, "sites": [["Rb", "3a", 0, 0, 0], ["Ir", "3b", 0, 0, 0.5], ["S", "6c", 0, 0, 0.2193]], "relaxed_in": "r²SCAN", "before_relaxation": {"source": "a calculated one from the Open Quantum Materials Database", "space_group": "R-3m", "cell": {"a": 3.763, "c": 20.923}, "sites": [["Rb", "3a", 0, 0, 0], ["Ir", "3b", 0, 0, 0.5], ["S", "6c", 0, 0, 0.2185]]}}, "notes_on_the_results": {"notes": ["Through its 6 S, Ir shares edges with 6 Ir. That count leaves out Rb.", "The relaxed crystal is itself among the listed phases, one from OQMD.", "No moments survive from a start with parallel spins.", "The band gap is indirect, from a point near k = (0.16, 0, 1.22) to a point near k = (0.25, 0, 0.77). At their nearest, the two edges' k-points lie 0.22 Å⁻¹ apart. The least direct gap lies at a point near k = (0.23, 0, 0.83). Here k is in the reciprocal axes of the conventional cell."]}, "run_times": {"relaxation_and_ground_state": ["The learned potential PET-MAD, first guess at the structure, which DFT may not use (4 atoms): 9 s on 4 vCPUs (Intel Xeon).", "r²SCAN single point, 3 runs (4 atoms): from 3 s (500 k-points) to 9 s (81 k-points) on 4 vCPUs, summing to 19 s.", "r²SCAN relaxation (4 atoms, 108 k-points, 5 steps): 10 s on 4 vCPUs (AMD EPYC).", "r²SCAN single point with band energies, 3 runs (4 atoms, 108 k-points): from 5 s (bands at 96 k-points) to 8 s (bands at 24 k-points) on 4 vCPUs (AMD EPYC), summing to 21 s.", "r²SCAN+SOC single point with band energies (4 atoms, 81 k-points, bands at 13 k-points): 3 s on 4 vCPUs (AMD EPYC).", "Together these used 4.1 vCPU-minutes."]}}